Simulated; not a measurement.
{"formula": "RbAg2IBr6", "space_group": "P1", "property": "orbital make-up of the electronic states", "method": {"name": "r²SCAN+rVV10, with Löwdin's projections of the states", "program": "our DFT code", "known_error": "In our tests on 61 crystals, our DFT code and VASP agreed within 0.05 eV on a centre and 1 point on a share nine times in ten, but another choice of orbitals often changes a share by 10 to 60% of itself, and typically moves a centre by 0.1 eV, or by 0.3 for an early metal's d and 0.7 for a metal's p."}, "notes": ["Our DFT code projects the states on free atoms' orbitals, made orthogonal by Löwdin's method, and our own script averages over energy, so counts and shares are approximate.", "A shell's centre is the mean energy of the middle 80% of its filled states, over all its element's atoms, and its marks are the means around their 10% and 90% points. Its count includes its share of the bonds, so a formally empty shell has one too.", "Energies are from the valence-band top, and states are counted down to −12 eV, or −17 for Rb 4p, I 5p and Br 4p. A shell may have gaps between its marks, so its centre is a mean and needn't be a level. Weight in a distant band can pull a mark far out, and the centre too.", "The shares of the highest filled and the lowest empty state are means over any states that are degenerate with them. Those within 0.3 eV can differ, since a flatter band nearby can outweigh that state.", "The rest of the states lies in shells that aren't named, such as most elements' outer s, or in no orbital, as between the atoms. Most metals' empty p shells aren't projected on, so their neighbours' counts and shares take in part of that weight.", "These states are calculated without spin–orbit coupling, which would split Br 4p, I 5p and Rb 4p."], "caution": "The crystal's structure or ground state is in some doubt; see the notes after the results.", "values": {"filled_shells": {"Rb 4p": {"electrons_per_atom": 6.0, "centre_eV": -10.05, "lower_mark_eV": -10.1, "upper_mark_eV": -10.0}, "Ag 4d": {"electrons_per_atom": 9.9, "centre_eV": -2.45, "lower_mark_eV": -3.6, "upper_mark_eV": -0.8}, "I 5p": {"electrons_per_atom": 4.3, "centre_eV": -4.05, "lower_mark_eV": null, "upper_mark_eV": -1.1}, "Br 4p": {"electrons_per_atom": 5.4, "centre_eV": -2.17, "lower_mark_eV": -4.4, "upper_mark_eV": -0.7}}, "shares_within_0.3_eV_of_the_valence_band_top_percent": {"Br 4p": 62, "Ag 4d": 33, "I 5p": 2, "the rest": 3}, "shares_within_0.3_eV_of_the_conduction_band_bottom_percent": {"Br 4p": 50, "I 5p": 38, "Ag 4d": 5, "the rest": 7}, "shares_of_the_highest_filled_state_percent": {"Br 4p": 64, "Ag 4d": 33, "I 5p": 1, "the rest": 2}, "shares_of_the_lowest_empty_state_percent": {"Br 4p": 45, "I 5p": 41, "Ag 4d": 3, "the rest": 11}}, "structure": {"cell": {"a": 6.281, "b": 7.007, "c": 8.885, "alpha": 71.52, "beta": 64.77, "gamma": 78.1}, "sites": [["Rb", "1a", 0, 0, 0], ["Ag", "1a", 0.0953, 0.1195, 0.3939], ["Ag", "1a", 0.5586, 0.5518, 0.1992], ["I", "1a", 0.5175, 0.4199, 0.691], ["Br", "1a", 0.0054, 0.4588, 0.1675], ["Br", "1a", 0.3058, 0.7862, 0.6504], ["Br", "1a", 0.2859, 0.3408, 0.5093], ["Br", "1a", 0.4094, 0.9407, 0.1634], ["Br", "1a", 0.7186, 0.483, 0.8861], ["Br", "1a", 0.7438, 0.0366, 0.6962]], "relaxed_in": "r²SCAN+rVV10", "starting_structure": "a calculated one from the Alexandria database"}, "ground_state": {"method": "r²SCAN+rVV10", "program": "our DFT code", "energy_above_hull_meV_per_atom": 76, "magnetic_order": "none"}, "notes_on_the_results": {"notes": ["Part of I 5p lies far down, among the s bands, which pull its lower mark down to −7.3 eV, so that isn't given as a value.", "The highest energy at which Rb 4p holds most of the states is −9.92 eV, and the next band begins 4.20 eV above that.", "The remaining notes are on the crystal's structure and ground state.", "The crystal's relaxation moved far from the starting structure.", "Started from a learned potential's guess instead, DFT relaxes the crystal into another form, with space group P1 and 32.61 Å³ per atom, which is 4 meV per atom lower.", "At its size, the gap in r²SCAN+rVV10 is typically 20 to 40% too narrow, by our tests, and can be under half the real one."]}, "run_times": {"this_property": ["Our DFT code, r²SCAN+rVV10 single point with density of states (10 atoms, 100 k-points, 630-point k-mesh for the density of states): 2.9 min on 16 vCPUs (Intel Xeon)."]}}